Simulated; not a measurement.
{"subject": "Diffusion of one Rh adatom on Si(100)-(2×1), with one OH and one H on each dimer, and every OH on the same side of the row", "series": ["Adatoms on Si(100)-(2×1), with one OH and one H on each dimer, and every OH on the same side of the row, in which the adatom changes"], "substrate": "The cell has H₂₄O₄Si₅₆ and one adatom, in 10.87 × 10.87 Å at 90°, and is 26.5 Å high. The slab was cut from the bulk crystal, with 7 atomic layers and an H-capped back. The lowest 2 layers and their H are held. The best arrangements from annealing with the learned potential PET-MAD-S were at most 0.01 eV lower in DFT. Its lattice constants are r²SCAN+rVV10's. The clean slab was relaxed in each semilocal method, also from one random shake, which found nothing lower by over 0.02 eV.", "method": {"r²SCAN+rVV10": "Plane-wave PAW in the DFT code, with a cutoff of 570 eV (the middle of a smooth one), 2 × 2 k-points shifted off Γ, Gaussian smearing of 0.01 eV extrapolated to zero, and a dipole correction. Spin is collinear, with a free moment. Each site and saddle is converged to 0.03 eV/Å on DFT's own forces, and each saddle's DFT curvature along its path is negative or nearly zero, unless a doubt says otherwise. Forces had an SCF tolerance of 1e-6 eV an atom, which is looser than the default. Each energy had the default, and the program's search for lower electronic states.", "rev-vdW-DF2": "Converged in the same way in the same cell, with a cutoff of 510 eV. Its points began at r²SCAN+rVV10's, and it had no search of its own for other sites or paths.", "PBEsol": "Converged in the same way in the same cell, with a cutoff of 510 eV. Its points began at r²SCAN+rVV10's, and it had no search of its own for other sites or paths.", "HSE06+D3(BJ)": "Single points on r²SCAN+rVV10's structures, at 510 eV, with the search for lower electronic states. D3 has its published weights, under which its coefficients can jump along a path, so the barriers are HSE06's without it. Only each route's highest saddle was repeated.", "search": "The learned potential PET-MAD-S v1.6.0, corrected to this case's 477 r²SCAN+rVV10 points, proposed the structures. From 25 unlike places it found 38 sites and traced 220 paths between sites. Exchange with the surface's atoms isn't covered. Every energy here is DFT's, but which sites a saddle joins, and the stability of each point in other directions, rest on that corrected potential. Two uncorrected potentials also relaxed starts on and between the surface's caps. DFT tried 4 proposals of theirs, which gave no site under the lowest until then. Routes that stop at a minimum beneath the surface weren't sought.", "left_out": "The energies have no zero-point or thermal part, and no spin–orbit coupling. The cell is neutral, and the surface has no defects but those named."}, "known_errors": ["Against 87 measured barriers on flat faces, mostly of metals, r²SCAN+rVV10's median error is 26% (0.08 eV), more often too high than too low, which misses our mark of 20%. Between cases that share an adatom or a substrate and differ by over 0.1 eV, it has the right order in 169 of 186 pairs, with a mean error of 47% of the mean difference. The measurements have errors too, and those of different laboratories sometimes differ severalfold. Only 9 of them aren't on metals (Ge(001), Si(001), TiO2(110), graphene), and there the median error is 31% (0.09 eV), or 26% in PBEsol.", "Against 26 measured adsorption energies of metal atoms, nearly all on metals, r²SCAN+rVV10's median error is 26% (0.53 eV; always guessing the measured median gives 15%), and it binds too strongly in 21. That misses our mark of 10%.", "A harder search from other starts, begun on another potential, was made for 19 random cases of this sort (4 slower ones, on the less symmetric faces above all, had not ended, and may do worse). It changed 1 of 18 barriers by over 0.03 eV (+0.12 eV), and 3 more had a value in only one of the searches. Rearranged structures are only met by chance, and it met one over 0.1 eV below the usual search's lowest in 4 of those cases. In one its lowest site was 0.1 eV (3%) lower.", "Thicker or wider slabs of this sort weren't tried with an adatom."], "meanings": "An adsorption energy is from the clean slab and the free atom, and is negative where the atom binds. A barrier for hopping is the highest saddle on the lowest route that was found from the adatom's lowest site to a copy of it, less that site's energy. A structure counts as rearranged, and not as a site, if an atom of the slab has left its place, or if the adatom lies over 2 Å below where it would touch the slab from above (by covalent radii). The capping O isn't counted in that height, so a site may lie between the caps or under them. At a site no such O has come off the slab. Hydrogen isn't counted in that height, and at a site the hydrogens may have turned, and one may have left its atom, by up to 4.2 Å.", "doubts": ["Some of these results are doubtful; see the notes after them."], "energies_eV": {"adsorption energy": {"r²SCAN+rVV10": -4.82, "rev-vdW-DF2": -5.042, "PBEsol": -6.037, "HSE06+D3(BJ)": -4.203}, "adsorption energy in a structure with a surface bond to H opened": {"r²SCAN+rVV10": -3.687, "rev-vdW-DF2": -3.99, "PBEsol": -4.963}, "adsorption energy in the rearranged structure": {"r²SCAN+rVV10": -4.987}}, "not_found": ["r²SCAN+rVV10 has no barrier for hopping in the easiest direction, as its search ended with no route whose site and highest saddle it had both matched to converged ones."], "agreement_between_methods": ["The adsorption energy spans 1.834 eV among these 4 methods, or 36% of their mean size.", "The adsorption energy in a structure with a surface bond to H opened spans 1.276 eV among these 3 methods, or 30% of their mean size.", "They agree on the sign of each energy that more than one of them gives."], "sites_and_saddles_in_r²SCAN+rVV10": {"lowest site": {"nearest_neighbours_A": "1 Si at 2.23, 1 Si at 2.29, 2 Si at 2.37, 1 Si at 2.48, 1 Si at 2.53, 1 Si at 2.54", "height_over_the_clean_slab's_outermost_atom_A": -2.24, "most_displaced_atom_of_the_slab_but_any_H_that_keeps_its_bond": "O, by 0.62 Å", "adatom's_Bader_charge_e": -1.34, "adatom's_Hirshfeld_moment_muB": 0.14, "cell's_moment_muB": 1.0, "highest_filled_and_lowest_empty_level_at_the_sampled_k_points_from_the_vacuum_eV": {"r²SCAN+rVV10": [-4.37, -4.05], "HSE06+D3(BJ)": [-4.53, -3.91]}, "atoms_around_the_adatom_A": "Rh 0.00 0.00 0.00; Si -1.02 1.55 -1.25; Si -2.06 -0.83 0.55; Si 0.80 2.19 0.43; Si 1.57 -1.50 -0.95; Si 0.21 -0.11 -2.47; Si -0.18 -2.49 0.37; Si 2.50 0.33 0.36; H 3.03 -0.04 1.70; O -2.76 -0.66 2.03; H 0.25 -3.04 1.68; H 0.11 2.46 2.55; O 0.54 2.99 1.87; Si -3.74 -1.50 -0.99"}, "rearranged structure": {"energy_over_the_lowest_site_eV": -0.168, "place": "beneath the surface", "nearest_neighbours_A": "1 Si at 2.30, 2 Si at 2.35, 2 Si at 2.47, 1 Si at 2.63", "height_over_the_clean_slab's_outermost_atom_A": -3.36, "most_displaced_atom_of_the_slab_but_any_H_that_keeps_its_bond": "O, by 0.45 Å", "adatom's_Bader_charge_e": -0.92, "adatom's_Hirshfeld_moment_muB": 0.0, "atoms_around_the_adatom_A": "Rh 0.00 0.00 0.00; Si 1.26 -1.23 1.47; Si -0.64 -2.26 0.12; Si 2.26 0.64 0.08; Si -2.06 -0.78 -1.10; Si 0.77 2.06 -1.11; Si -0.59 0.59 -2.50; H 0.32 -0.43 3.34; O 1.09 -0.96 3.10; Si -0.67 3.44 0.14; Si -3.44 0.67 0.14; Si -2.46 2.46 1.33; Si 0.72 -3.49 -1.34; Si 3.49 -0.74 -1.36; Si 2.09 -2.10 -2.65; H -2.10 2.10 2.74; Si 0.73 -0.73 -3.95"}, "structure with a surface bond to H opened": {"found": "Apart from the search, by a relaxation that began with the atom inside such a bond. Here one Si–H bond has gone from 1.49 to 2.87 Å, with that H 1.54 Å from the adatom. Any other method relaxed this structure. The adatom then moved by 1.0 Å in PBEsol, so the methods' structures may differ.", "nearest_neighbours_A": "1 H at 1.54, 1 Si at 2.19, 1 Si at 2.28", "height_over_the_clean_slab's_outermost_atom_A": -1.92, "most_displaced_atom_of_the_slab_but_any_H_that_keeps_its_bond": "H, by 2.10 Å, with its neighbours 1 Rh at 1.54 Å", "adatom's_Hirshfeld_moment_muB": 0.24, "atoms_around_the_adatom_A": "Rh 0.00 0.00 0.00; H 0.78 0.84 1.02; Si -1.97 0.92 0.24; Si 0.24 1.91 -1.23; O 1.23 -1.88 1.12; H 1.81 -1.32 1.65; Si -2.61 -0.79 -1.29; Si 1.59 0.56 -2.62; Si 1.99 -2.60 -0.23; Si 3.02 -0.89 -1.44; Si -1.16 -2.17 -2.59; Si 0.24 -3.64 -1.38; Si 1.08 3.79 -0.08; H 1.46 3.48 1.33; Si 0.21 -0.82 -3.98"}}, "clean_surface": {"band_edges_on_a_Γ_centred_2x2_mesh_from_the_vacuum_eV": {"r²SCAN+rVV10": [-4.86, -3.55], "HSE06+D3(BJ)": [-5.15, -3.41]}, "the_same_at_the_k_points_of_the_adatom's_runs,_which_can_miss_the_edges": {"r²SCAN+rVV10": [-4.92, -3.38], "HSE06+D3(BJ)": [-5.21, -3.23]}}, "free_atom": {"moment_muB": {"r²SCAN+rVV10": 3.0, "rev-vdW-DF2": 3.0, "PBEsol": 3.0, "HSE06+D3(BJ)": 3.0}}, "notes_on_the_results": {"doubts": ["The search's lowest site opens no bond of the surface's caps. A separate start, with the atom inside one of the surface's bonds to H, ended with one Si–H bond open, 1.13 eV higher in r²SCAN+rVV10. That is only a local minimum, and other such structures, which can be far lower, weren't sought.", "The search in r²SCAN+rVV10 stopped at its limit of paths or time, with rival routes untraced, so a barrier may be too high.", "The search met a structure in which the atom has gone beneath the surface, or displaced or reacted with its atoms, and which is 0.17 eV lower in r²SCAN+rVV10. So any barriers are those of a metastable adatom, and the barrier to that structure, which wasn't calculated, may be lower.", "At the lowest site the atom lies within the top layers, with six or more of their atoms around it, so it is no ordinary adatom.", "At the lowest site an atom far from the adatom has moved by 0.4 Å, so its energy probably depends on the cell's size.", "In r²SCAN+rVV10 the rearranged structure has partly filled or nearly touching levels, so the energy and moment there may depend on the cell and the k-mesh, and no polaron was sought."]}, "run_times": ["r²SCAN+rVV10 relaxation of a clean slab (84 atoms): 84 s on 16 vCPUs (AMD EPYC).", "search for sites and paths on the learned potential PET-MAD-S v1.6.0 (85 atoms): 5,500 s on 8 vCPUs (AMD EPYC).", "r²SCAN+rVV10 single points that steer the search in the DFT code, 103 runs (85 atoms): 63 to 480 s each on 16 vCPUs (AMD EPYC, AMD EPYC 9755, Intel Xeon, Intel Xeon 6975P-C, Intel Xeon Platinum 8259CL).", "search for sites and paths on the learned potential PET-MAD-S v1.6.0, corrected to the DFT points so far, 18 runs (85 atoms): 1,873 to 13,524 s each on 16 vCPUs (AMD EPYC, Intel Xeon).", "r²SCAN+rVV10 points that settle a minimum, and its search for lower states, in the DFT code, 16 runs (85 atoms): 202 to 2,816 s each on 16 vCPUs (AMD EPYC, AMD EPYC 9755, Intel Xeon, Intel Xeon 6975P-C).", "r²SCAN+rVV10 points that settle a saddle, and its search for lower states, in the DFT code, 19 runs (85 atoms): 173 to 935 s each on 16 vCPUs (AMD EPYC, AMD EPYC 9755, Intel Xeon, Intel Xeon 6975P-C).", "search for sites between the caps, on the learned potential PET-MAD-S v1.6.0 (85 atoms): 241 s on 16 vCPUs (AMD EPYC).", "search for sites between the caps, on the learned potential PET-OMat-S v1.0.0 (85 atoms): 157 s on 16 vCPUs (AMD EPYC).", "r²SCAN+rVV10 single points that steer the search in the DFT code, 20 runs (85 atoms): 15 to 26 s each on one H100.", "r²SCAN+rVV10 points that settle a saddle, and its search for lower states, in the DFT code, 6 runs (85 atoms): 32 to 68 s each on one H100.", "r²SCAN+rVV10 points that settle a minimum, and its search for lower states, in the DFT code, 5 runs (85 atoms): 40 to 144 s each on one H100.", "r²SCAN+rVV10 single point of a clean slab, with the search for lower states, in the DFT code (84 atoms): 50 s on 16 vCPUs (AMD EPYC).", "r²SCAN+rVV10 states of a free atom in the DFT code (1 atoms): 56 s on 8 vCPUs (AMD EPYC).", "r²SCAN+rVV10 single point of a clean slab, for its band edges, in the DFT code (84 atoms): 11 s on one H200.", "rev-vdW-DF2 relaxation of a clean slab, 2 runs (84 atoms): 27 to 84 s each on 16 vCPUs (AMD EPYC).", "rev-vdW-DF2 points that settle a minimum, and its search for lower states, in the DFT code, 2 runs (85 atoms): 64 to 95 s each on one H100.", "PBEsol relaxation of a clean slab, 2 runs (84 atoms): 25 to 59 s each on 16 vCPUs (AMD EPYC, Intel Xeon).", "PBEsol points that settle a minimum, and its search for lower states, in the DFT code, 2 runs (85 atoms): 60 to 77 s each on one H100.", "rev-vdW-DF2 single point of a clean slab, with the search for lower states, in the DFT code (84 atoms): 55 s on 16 vCPUs (AMD EPYC).", "rev-vdW-DF2 states of a free atom in the DFT code (1 atoms): 38 s on 8 vCPUs (AMD EPYC).", "PBEsol single point of a clean slab, with the search for lower states, in the DFT code (84 atoms): 62 s on 16 vCPUs (AMD EPYC).", "PBEsol states of a free atom in the DFT code (1 atoms): 18 s on 8 vCPUs (AMD EPYC).", "HSE06+D3(BJ) single point of a clean slab, with the search for lower states, in the DFT code (84 atoms): 31 s on one H100.", "HSE06+D3(BJ) states of a free atom in the DFT code (1 atoms): 57 s on 8 vCPUs (AMD EPYC).", "HSE06+D3(BJ) single point of a clean slab, for its band edges, in the DFT code (84 atoms): 13 s on one H100.", "HSE06+D3(BJ) single points, with the search for lower states, in the DFT code (85 atoms): 36 s on one H100."]}